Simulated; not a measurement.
{"formula": "RaSr2MgSi2O8", "space_group": "P-3m1", "property": "refractive index and optical absorption", "method": {"name": "r²SCAN by independent particles, moved to HSE06's gap, without excitons, local fields, phonons or spin–orbit coupling", "program": "dft", "known_error": "In our tests on 54 crystals with direct gaps over 1.2 eV, it missed the refractive index measured below the gap by 3% on average, while Abbe numbers were about a quarter too high, and absorption near the edge was often only half the measured."}, "notes": ["The onsets share the error of HSE06's gap. In our tests on 19 crystals other than halides to which it gave over 6 eV, HSE06 missed the measured gap, mostly an edge of absorption, by 0.65 eV on average, and was usually too narrow.", "The remaining notes are on the crystal's structure and ground state.", "Nearly all the compounds of Ra from which the hull is built are copies of like elements' compounds, so a missing competing phase is likelier than usual.", "The gap in r²SCAN is typically 20 to 30% too narrow, by our tests."], "structure": {"cell": {"a": 5.525, "c": 7.075}, "sites": [["Ra", "1a", 0, 0, 0], ["Sr", "2d", "1/3", "2/3", 0.3364], ["Mg", "1b", 0, 0, 0.5], ["Si", "2d", "1/3", "2/3", 0.7667], ["O", "2d", "1/3", "2/3", 0.9936], ["O", "6i", 0.176, 0.824, 0.6735]], "relaxed_in": "r²SCAN", "starting_structure": "a guess, made by putting other elements into another crystal's structure, with its cell estimated from like compounds, by learned potentials and a fit to DFT's volumes"}, "values": {"refractive_index_at_long_wavelengths": 1.75, "electronic_permittivity": 3.07, "refractive_index_at_589_nm": 1.77, "refractive_index_at_589_nm_by_polarisation": {"across c": 1.76, "along c": 1.79}, "birefringence_at_long_wavelengths": 0.031, "birefringence_at_589_nm": 0.032, "abbe_number": 63, "onset_of_direct_absorption_at_1_per_μm_eV": 6.75, "onset_above_band_gap_eV": 0.34, "onset_of_direct_absorption_at_10_per_μm_eV": 7.51, "direct_absorption_at_589_nm_per_μm": 0, "efficiency_of_an_ideal_solar_cell_0.5_μm_thick_by_direct_absorption_percent": 0.0}, "ground_state": {"method": "r²SCAN", "program": "dft", "energy_above_hull_meV_per_atom": 0, "magnetic_order": "none"}, "notes_on_the_results": {"notes": ["Every transition is moved up by 0.90 eV, which makes the least direct gap 6.65 eV, as in HSE06. The band gap in HSE06 is 6.41 eV, and without phonons nothing is absorbed between the two.", "The transition across r²SCAN's least direct gap, at Γ, is forbidden or nearly so: its Kane energy 2|p|²/m is under 0.01 eV. The first transition at that point whose mean Kane energy is 1 eV or more lies 0.04 eV higher.", "Some polarisation reaches 1 per μm at 6.71 eV, and at 7.39 eV all of them do, a spread of 0.68 eV. By axis, it is first reached at 6.71 eV across c and 7.39 eV along c.", "Up to 14 eV, the mean ε₂, smoothed by 0.1 eV, has a peak of 4.8 at 9.8 eV."]}, "run_times": {"this_property": ["HSE06 single point with band energies (14 atoms, 36 k-points, bands at 3 k-points): 19 s on 16 vCPUs (Intel Xeon).", "r²SCAN single point with independent-particle optics, 2 runs (14 atoms, 100 k-points): 19 s (1 k-point for the optics, 44 empty bands) and 11 min (59 empty bands, k·p interpolation between the k-points) on 4 vCPUs (Intel Xeon).", "Together these used 49 vCPU-minutes."]}}